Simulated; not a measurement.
{"formula": "Cd3CoCl8", "space_group": "R-3m", "property": "magnetic ordering temperature, exchange couplings and magnons", "method": {"name": "r²SCAN+U+rVV10 (U = 2.3 eV on Co) fit to collinear orders' energies, with a classical Monte Carlo", "program": "The DFT code and UppASD 6.0.2", "known_error": "On oxides and fluorides with a U it was mostly too low, and came within a quarter of the measured ordering temperature for 7 of 9 in our first test but only 1 of 11 in a second, where it gave 0.1 to 2 times the measured one, and it was far too high for a ferromagnetic iodide."}, "notes": ["The couplings are from the energies of collinear orders, with the relaxed crystal held. 6 runs were made, in cells of up to 24 atoms. The k-meshes have 18 points.", "The Curie–Weiss temperature is much rougher than an ordering temperature, and can have the wrong sign where couplings compete.", "A coupling's neighbours are the number of such pairs that an atom of its first site has, on average.", "With the same couplings, quantum spins S would have mean-field and Curie–Weiss temperatures (S + 1)/S times as large as these classical ones.", "With a U the couplings and magnons may still be too strong. Classical spins order too low, which can hide that in the temperature.", "The remaining notes are on the crystal's structure and ground state.", "In our tests on five chlorides and bromides, the gap in r²SCAN with a U was up to 1.5 eV too narrow.", "r²SCAN+U+rVV10 can choose the wrong magnetic order, or give one to a crystal that really has none."], "caution": "Some of these results are doubtful; see the notes after them.", "structure": {"cell": {"a": 7.543, "c": 17.402}, "sites": [["Cd", "9d", 0.5, 0, 0.5], ["Co", "3b", 0, 0, 0.5], ["Cl", "6c", 0, 0, 0.2496], ["Cl", "18h", 0.1574, 0.8426, 0.5798]], "relaxed_in": "r²SCAN+U+rVV10 (U = 2.3 eV on Co)", "starting_structure": "a calculated one from the Alexandria database"}, "values": {"neel_temperature_K": null, "mean_field_temperature_K": 2.1, "curie_weiss_temperature_K": -6.3, "model_keeps_the_order": true, "magnon_bandwidth_meV": 0.72, "fastest_magnon_speed_km_per_s": 0.57, "mean_spins_with_what_they_induce_μB": {"Co": 3.0}, "chief_couplings": [{"pair": "Co–Co", "distance_Å": 7.25, "neighbours": 6, "spins": "67% opposed", "J_meV": -0.13}, {"pair": "Co–Co", "distance_Å": 7.54, "neighbours": 6, "spins": "67% opposed", "J_meV": -0.14}]}, "ground_state": {"method": "r²SCAN+U+rVV10", "program": "dft", "energy_above_hull_meV_per_atom": 11, "magnetic_order": "antiferromagnetic"}, "notes_on_the_results": {"notes": ["They are fitted to E = −Σ J e·e over pairs of unit vectors, so a positive J favours parallel spins. There are 2 couplings, out to 7.5 Å, which take in those of longer bonds. The fit misses the energies by 0.00 meV per spin, where those energies span 1.1 meV per spin.", "All of one atom's couplings add up to: Co +0.54 meV. In such a sum each counts as positive where it favours this order. In the model, parallel spins lie 1.1 meV per spin above this order, with the structure held.", "This order isn't quite stable in the model, but cooling it in UppASD finds nothing that is lower by a thousandth of its energy.", "In a classical Monte Carlo (UppASD) it orders at 0.71 K, against 2.1 K in mean field. In two directions or three the order has next to no stiffness against a slow twist, since its couplings are weak there, or cancel. The Monte Carlo's figure then rests on what little holds the order together, and on the shape of the sample that was simulated, so it isn't given as a value. Whether and where the real crystal orders would also depend on quantum fluctuations and on the anisotropy, which is left out.", "The magnons are from linear spin-wave theory without anisotropy. The long waves' speed in the slowest direction couldn't be settled.", "The remaining notes are on the crystal's structure and ground state.", "The crystal's relaxation began in space group C2/m with 12 atoms in the primitive cell, and ended within 0.03 Å of the higher symmetry of space group R-3m.", "The spins lie 7.3 Å or more apart and hardly couple, so they would be paramagnetic at all but the lowest temperatures."]}, "run_times": {"this_property": ["r²SCAN+U+rVV10 single point, 6 runs (24 atoms, 18 k-points, spin-polarised): 15 to 24 s each on 16 vCPUs (Intel Xeon), summing to 2.0 min.", "UppASD, classical Heisenberg Monte Carlo temperature scan with the model's ground state and spin waves (2 spins and 12 couplings per cell, supercells of some thousands of spins): 36 s on 16 vCPUs (AMD EPYC).", "Together these used 41 vCPU-minutes."]}}